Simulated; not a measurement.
{"formula": "TbPtGe", "space_group": "Pnma", "property": "electric field gradients and quadrupole couplings", "method": {"name": "r²SCAN", "program": "our DFT code", "known_error": "These runs use's own PAW data, which differ from the ground state's."}, "notes": ["The gradients are for atoms at rest. Vzz is the tensor's principal value of largest size. A coupling is the size of eQVzz/h, for the isotope's tabulated quadrupole moment Q (Stone, IAEA, INDC(NDS)-0833, 2021).", "Spin–orbit coupling is left out, which can move the gradients at and beside Pt. In our tests it moved some heavy elements' by next to nothing, and Bi's in Bi₂Se₃ by over half.", "We haven't compared a gradient at Pt with measurement, so the known error doesn't cover it.", "In our tests on five metals of lanthanides with 4f in the core, each relaxed in both codes, our DFT code's and VASP's gradients at atoms other than the lanthanide and Pt differed by up to a quarter, and small ones and their asymmetries by more.", "Any hyperfine field from the 4f moments of Tb is left out.", "The remaining notes are on the crystal's structure and ground state.", "A real form can lie above another if it is made at high pressure or temperature. DFT can also misrank two forms, as r²SCAN puts rutile above anatase, and hcp Co above bcc.", "Tb is calculated as trivalent, with its 4f electrons held in the core, so their moment and levels are left out. Its PAW file is pslibrary's, regenerated with an added f projector that was set by agreement with VASP.", "The ground state's values with spin–orbit coupling are our DFT code's without it, plus the changes that VASP finds in r²SCAN, since our DFT code can't add it with our PAW files that hold 4f electrons in the core."], "caution": "Some of these results are doubtful; see the notes after them.", "values": {"sites": {"Tb": {"Vzz_1e21_V_per_m2": null}, "Pt": {"Vzz_1e21_V_per_m2": 15.0, "asymmetry": 0.31, "Vzz_axis": "along a (towards a neighbouring Ge)"}, "Ge": {"Vzz_1e21_V_per_m2": 7.0, "asymmetry": 0.12, "isotope": "73Ge", "quadrupole_coupling_size_MHz": 33.2, "highest_NQR_line_MHz": 5.52}}}, "structure": {"cell": {"a": 7.056, "b": 4.361, "c": 7.581}, "sites": [["Tb", "4c", 0.0033, 0.25, 0.2046], ["Pt", "4c", 0.2955, 0.25, 0.9164], ["Ge", "4c", 0.1895, 0.25, 0.5885]], "relaxed_in": "r²SCAN", "starting_structure": "a measured one from the Crystallography Open Database"}, "ground_state": {"method": "r²SCAN", "program": "our DFT code", "energy_above_hull_meV_per_atom": 9, "magnetic_order_without_4f_moments": "none"}, "notes_on_the_results": {"notes": ["In 10²¹ V/m², Vzz comes out as +1.63 (asymmetry 0.29) at Tb. That isn't given as a value, since the 4f electrons are frozen as a round shell, which leaves out their own gradient.", "By Löwdin's projections in our DFT code, Pt's d orbitals hold 8.95 electrons, and dxy + dx²−y² − (dxz + dyz)/2 − dz² is −0.04, with z along the axis of Vzz. These counts move charge from anions to cations, so they compare only between sites with like neighbours, and to about 0.03 electron. A positive imbalance makes Vzz more positive, but uneven p orbitals, which aren't counted, often outweigh it.", "The gradient at Pt is what is left of large parts that cancel.", "At Ge, a coarser mesh of k-points may change the gradient by up to a quarter, or by 0.04 × 10²¹ V/m² where it is small.", "The remaining notes are on the crystal's structure and ground state.", "The crystal lies 9 meV per atom above another structure of this formula, one built by analogy with a form of SmPtGe, in space group Pmmn."]}, "run_times": {"this_property": ["Our DFT code, r²SCAN single point with electric field gradients (12 atoms, 792 k-points): 52 s on 4 vCPUs (Intel Xeon).", "Our DFT code, r²SCAN single point with electric field gradients on a coarser k-mesh as a check (12 atoms, 400 k-points): 36 s on 4 vCPUs (Intel Xeon).", "Our DFT code, r²SCAN single point (12 atoms, 400 k-points): 18 s on 16 vCPUs (AMD EPYC).", "Together these used 11 vCPU-minutes."]}}